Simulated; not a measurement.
{"material": "amorphous In₅₁Si₂₆Sn₂₃ oxide", "nominal_atomic_percent": {"In": 18.58, "O": 63.57, "Si": 9.47, "Sn": 8.38}, "how_its_cells_were_made": "The learned potential PET-MAD-S 1.6 cooled 6 melts of about 97 atoms (starting temperature 3400 to 4200 K) at 74 to 92 K/ps, with its pressure corrected to DFT's, to 45% of their starting temperature, and then to 300 K in a few ps. VASP, in r²SCAN+rVV10 without spin, then relaxed each glass's atoms and volume at 0 K. Springs kept the hot anions from pairing. So fast a quench leaves more disorder than a real glass has, and the composition may really crystallise or unmix.", "cell": "Number 4 of 6. One cell's values scatter about the glass's.", "atoms_in_the_cell": {"In": 18, "O": 61, "Si": 9, "Sn": 8}, "structure": {"method": "A learned potential's quench, last relaxed in r²SCAN+rVV10 by our DFT code.", "cubic_cell_side_angstrom": 10.894, "positions_angstrom": {"In": [[7.34, 10.32, 7.71], [2.94, 1.35, 3.93], [9.29, 5.98, 5.61], [5.48, 8.14, 6.58], [8.71, 3.82, 10.4], [2.3, 5.98, 5.85], [10.75, 0.75, 6.04], [8.35, 9.35, 5.02], [0.45, 1.77, 1.05], [10.03, 8.72, 8.09], [5.53, 8.56, 10.2], [9.35, 0.55, 9.76], [3.67, 6.04, 8.52], [0.06, 5.68, 9.0], [3.59, 3.01, 10.67], [5.8, 4.82, 6.21], [7.61, 6.15, 8.54], [5.77, 5.21, 0.55]], "O": [[10.56, 3.64, 8.74], [2.11, 5.71, 2.29], [4.88, 2.15, 8.82], [4.82, 7.7, 2.71], [5.01, 0.76, 3.44], [0.05, 1.07, 8.38], [7.56, 8.36, 6.66], [1.73, 0.09, 5.19], [9.1, 8.76, 1.14], [3.15, 10.47, 7.68], [7.78, 1.96, 3.72], [6.87, 0.01, 5.73], [0.03, 2.69, 5.52], [5.93, 3.58, 4.38], [6.54, 6.79, 10.41], [1.24, 5.46, 10.68], [4.35, 1.3, 0.5], [9.72, 6.77, 7.59], [5.68, 6.38, 7.81], [2.04, 2.67, 7.75], [5.6, 9.44, 8.35], [2.44, 10.67, 10.46], [9.46, 10.24, 6.76], [5.97, 6.68, 5.0], [9.54, 2.14, 0.08], [7.49, 1.28, 8.77], [2.29, 3.41, 3.67], [9.06, 4.56, 3.89], [8.6, 9.61, 9.29], [3.8, 9.81, 1.64], [6.32, 5.65, 2.61], [4.4, 9.43, 5.01], [7.19, 9.26, 3.18], [3.45, 7.68, 6.79], [0.47, 5.52, 4.73], [1.56, 2.46, 10.26], [6.46, 9.62, 0.8], [7.27, 3.78, 1.1], [8.36, 0.25, 1.84], [4.29, 4.79, 10.04], [9.09, 5.74, 9.98], [7.83, 5.09, 6.67], [1.69, 6.04, 7.86], [1.12, 9.02, 7.53], [0.69, 8.89, 2.04], [9.56, 10.85, 4.22], [10.57, 6.37, 1.9], [0.37, 3.89, 1.79], [4.09, 4.0, 1.7], [6.96, 3.84, 9.19], [4.1, 1.75, 5.67], [3.96, 5.5, 3.93], [6.39, 2.69, 6.81], [10.24, 1.95, 2.85], [1.77, 7.85, 4.74], [0.35, 8.5, 10.16], [10.69, 10.74, 0.39], [9.6, 7.72, 4.49], [3.79, 4.77, 6.69], [3.55, 7.88, 9.76], [2.19, 0.99, 1.97]], "Si": [[3.24, 0.22, 0.91], [0.82, 5.4, 1.3], [5.28, 6.46, 3.58], [3.14, 4.58, 2.85], [10.67, 9.15, 0.72], [0.78, 2.49, 8.78], [8.98, 0.99, 3.14], [7.81, 9.62, 1.65], [6.47, 2.51, 8.42]], "Sn": [[2.56, 9.3, 5.96], [0.04, 3.68, 3.84], [6.07, 1.64, 5.0], [3.55, 1.48, 7.51], [2.18, 9.19, 9.22], [7.38, 3.93, 3.06], [5.11, 9.62, 3.1], [0.36, 7.47, 3.4]]}}, "density": {"method": "The volume that VASP's r²SCAN+rVV10 gave after the learned potential's quench.", "known_error": "It was 4% from the measured density (root mean square) in 45 oxide glasses and dense films.", "g_per_cm3": 5.45}, "thermal_conductivity": {"method": "Calculated by the harmonic theory of Allen and Feldman, in r²SCAN+rVV10 without spin, by our plane-wave PAW DFT code. That relaxed the cell's atoms again at its volume, to 0.003 eV/Å, and found its force constants by perturbation theory, at 500 eV and Γ. They were interpolated to 4×4×4 wavevectors, with the long-ranged forces of the Born charges. A mode's diffusivity sums its couplings to the others by the heat flux, and we gave that sum's delta function a Gaussian's standard deviation of 1.2 meV, which is four spacings of the lower half of the modes. The modes have Bose–Einstein statistics, and the structure is frozen at every temperature. Anharmonicity, the long free paths of sound waves, any electrons' heat and a film's interfaces are left out.", "known_error": "It usually reads low, and it failed its check on films. For about 55 bulk oxide glasses at room temperature, it gave a median 0.8 of the measured value, and 0.65 to 1.1 for eight in ten. About a quarter of those were measured as diffusivities, which we multiplied by our own heat capacities. For 19 oxide and nitride films the median was 0.8 too, but that range was 0.5 to 1.6, and it predicted the changes between one laboratory's films no better than assuming none. In–Zn and In–Ga–Zn oxides read 0.45 to 0.75, and no oxide of Hf or Zr could be checked. Other temperatures are nearly unchecked, and the cold values can be much lower still, as Si₃N₄'s was at 100 K.", "at_300_k_w_per_m_k": 0.612, "along_x_y_and_z_at_300_k_w_per_m_k": [0.656, 0.571, 0.609], "by_temperature_w_per_m_k": {"100 K": 0.37, "150 K": 0.469, "200 K": 0.535, "250 K": 0.58, "300 K": 0.612, "400 K": 0.652, "500 K": 0.675, "600 K": 0.689}}, "dielectric_response": {"method": "Perturbation theory in r²SCAN+rVV10 by our DFT code, on a shifted 2×2×2 mesh, with the ions' part from the harmonic modes at Γ. One soft mode can dominate that part in a cell.", "known_error": "These weren't themselves checked against measurements. In 356 oxide cells both constants were a median 2% above those of a method in VASP, whose static constant erred by about 25% against measured oxides. That one was 1.6 to 1.8 times too high for five of nine films with much La or Zr, and only 0.4 to 0.6 of the four highest measured constants, those of Nb₂O₅, SrTa₂O₆, LaLuO₃ and a bismuth borate.", "electronic_dielectric_constant": 3.65, "static_dielectric_constant": 12.0, "mean_born_charges_e": {"In": 3.19, "O": -1.94, "Si": 3.29, "Sn": 3.93}}, "run_times": ["r²SCAN+rVV10 relaxation, perturbation theory with a field and Allen–Feldman sums in our DFT code (96 atoms): 460 s on 16 vCPUs (AMD EPYC)."]}